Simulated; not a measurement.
{"formula": "KTlOs2O8", "space_group": "C2/m", "property": "magnetic ordering temperature, exchange couplings and magnons", "method": {"name": "r²SCAN fit to collinear orders' energies, with a classical Monte Carlo", "program": "The DFT code and UppASD 6.0.2", "known_error": "On insulators in our tests, it came within a quarter of the measured ordering temperature for 8 of 17, and was mostly too high."}, "notes": ["The couplings are from the energies of collinear orders, with the relaxed crystal held. 19 runs were made, in cells of up to 48 atoms. The k-meshes have 24 to 45 points.", "The magnons are from linear spin-wave theory without anisotropy.", "The Curie–Weiss temperature is much rougher than an ordering temperature, and can have the wrong sign where couplings compete.", "A coupling's neighbours are the number of such pairs that an atom of its first site has, on average.", "With the same couplings, quantum spins S would have mean-field and Curie–Weiss temperatures (S + 1)/S times as large as these classical ones.", "The values leave out spin–orbit coupling.", "The remaining notes are on the crystal's structure and ground state.", "r²SCAN can choose the wrong magnetic order, or give one to a crystal that really has none."], "caution": "The crystal's structure or ground state is in some doubt; see the notes after the results.", "structure": {"cell": {"a": 10.564, "b": 6.218, "c": 8.141, "beta": 90.04}, "sites": [["K", "2a", 0, 0, 0], ["Tl", "2c", 0, 0, 0.5], ["Os", "4i", 0.3378, 0, 0.1784], ["O", "4i", 0.1823, 0, 0.2505], ["O", "4i", 0.3557, 0, 0.9666], ["O", "8j", 0.096, 0.2589, 0.754]], "relaxed_in": "r²SCAN", "starting_structure": "a calculated one from the Alexandria database"}, "values": {"neel_temperature_K": 14, "mean_field_temperature_K": 20, "curie_weiss_temperature_K": -16, "model_keeps_the_order": true, "magnon_bandwidth_meV": 12, "fastest_magnon_speed_km_per_s": 5.9, "slowest_magnon_speed_km_per_s": 3.5, "mean_spins_with_what_they_induce_μB": {"Os": 1.0}, "chief_couplings": [{"pair": "Os–Os", "distance_Å": 4.49, "neighbours": 1, "spins": "opposed", "J_meV": -1.19}, {"pair": "Os–Os", "distance_Å": 4.64, "neighbours": 2, "spins": "opposed", "J_meV": -1.18}, {"pair": "Os–Os", "distance_Å": 6.13, "neighbours": 4, "spins": "parallel", "J_meV": 0.17}, {"pair": "Os–Os", "distance_Å": 6.22, "neighbours": 2, "spins": "parallel", "J_meV": -0.12}, {"pair": "Os–Os", "distance_Å": 6.37, "neighbours": 2, "spins": "opposed", "J_meV": -0.23}, {"pair": "Os–Os", "distance_Å": 7.67, "neighbours": 2, "spins": "opposed", "J_meV": -0.01}, {"pair": "Os–Os", "distance_Å": 7.7, "neighbours": 1, "spins": "opposed", "J_meV": -0.06}, {"pair": "Os–Os", "distance_Å": 8.82, "neighbours": 2, "spins": "opposed", "J_meV": -0.03}, {"pair": "Os–Os", "distance_Å": 8.85, "neighbours": 1, "spins": "opposed", "J_meV": -0.43}]}, "ground_state": {"method": "r²SCAN", "program": "dft", "energy_above_hull_meV_per_atom": 80, "magnetic_order": "antiferromagnetic"}, "notes_on_the_results": {"notes": ["They are fitted to E = −Σ J e·e over pairs of unit vectors, so a positive J favours parallel spins. There are 11 couplings, out to 8.9 Å, which take in those of longer bonds. Of the couplings, 2 are too small to tell from none, and taken as none. The fit misses the energies by 0.02 meV per spin, where those energies span 4.6 meV per spin.", "All of one atom's couplings add up to: Os +5.04 meV. In such a sum each counts as positive where it favours this order. In the model, parallel spins lie 4.6 meV per spin above this order, with the structure held.", "In the model this order is stable against every small turn, so no spiral, canting or other order lies lower.", "The remaining notes are on the crystal's structure and ground state.", "The crystal's relaxation began in space group P-3m1 with 12 atoms in the primitive cell, and didn't keep that symmetry.", "Against the structure on which the magnetic orders were first compared, the lowest one's relaxation strains the crystal by up to 2.2% and shifts atoms by up to 0.24 Å.", "Where a spin is spread over several atoms, as here, the gap in r²SCAN was typically about half of HSE06's in our tests."]}, "run_times": {"this_property": ["r²SCAN single point, 19 runs (spin-polarised): from 11 s (24 atoms, 45 k-points) to 59 s (48 atoms, 3×3×3 k-mesh) on 16 vCPUs (Intel Xeon), summing to 11 min.", "UppASD, classical Heisenberg Monte Carlo temperature scan with the model's ground state and spin waves (4 spins and 34 couplings per cell, supercells of some thousands of spins): 21 s on 16 vCPUs (AMD EPYC).", "Together these used 3.1 vCPU-hours."]}}